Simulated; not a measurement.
{"formula": "MgTi3S6", "space_group": "P-3m1", "property": "band gap", "method": {"name": "HSE06, without phonons or spin–orbit coupling", "program": "dft", "known_error": "In our tests on 44 magnetic insulators of 3d metals, HSE06 missed the measured gap, mostly an edge of absorption, by 0.7 eV on average, and was usually too wide."}, "notes": ["The least direct gap is taken within one spin.", "HSE06's band edges were sought on its k-mesh, at points where the ground state's bands lie at or near their edges, and where its own levels pointed to a narrower gap. So a place that symmetry doesn't fix is usually taken from those bands, and is only rough.", "HSE06 can hold up moments and open a false gap in a compound that is really a metal, as many with one d electron or a mixed valence are.", "Coordinates of k are in the reciprocal axes of the conventional cell.", "The remaining notes are on the crystal's structure and ground state.", "Without a U, r²SCAN+rVV10 can turn an insulating sulfide or selenide with moments into a metal, as r²SCAN did GaV₄S₈ in our tests, though most such metals had no gap in HSE06 either.", "r²SCAN+rVV10 can give a metal moments that are too large, or that the real one lacks, and can choose the wrong order."], "caution": "Some of these results are doubtful; see the notes after them.", "structure": {"cell": {"a": 3.481, "c": 17.582}, "sites": [["Mg", "1a", 0, 0, 0], ["Ti", "1b", 0, 0, 0.5], ["Ti", "2c", 0, 0, 0.182], ["S", "2d", "1/3", "2/3", 0.0886], ["S", "2d", "1/3", "2/3", 0.4215], ["S", "2d", "1/3", "2/3", 0.7454]], "relaxed_in": "r²SCAN+rVV10", "starting_structure": "a calculated one from the Materials Project"}, "values": {"band_gap_eV": 0.71, "gap_type": "between opposite spins", "valence_top_at": "near k = (0.33, 0.25, 0.33)", "conduction_bottom_at": "M", "least_direct_gap_eV": 1.04, "least_direct_gap_at": "M", "sizes_of_the_largest_moments_within_atomic_spheres_μB": {"Ti": 0.75}}, "ground_state": {"method": "r²SCAN+rVV10", "program": "dft", "energy_above_hull_meV_per_atom": 99, "band_gap_eV": 0.0, "magnetic_order": "ferromagnetic", "kind_of_order_is_decided_in_this_method": false}, "notes_on_the_results": {"notes": ["The valence top is in the majority spin, and the conduction bottom in the other.", "HSE06's state is the lower of two that were found with the d or f orbitals filled differently, by 35 meV per atom.", "The structure was relaxed as a metal's, since r²SCAN+rVV10 leaves it no gap.", "The remaining notes are on the crystal's structure and ground state.", "The crystal's relaxation moved far from the starting structure.", "Learned potentials relaxed some other structures of this formula and put them higher, and DFT didn't calculate them, so one may still be lower.", "The magnetic order is undecided, since the lowest states are too close to rank with confidence."]}, "run_times": {"this_property": ["HSE06 single point with band energies (10 atoms, 144 k-points, bands at 11 k-points, spin-polarised): 9.4 min on 16 vCPUs (Intel Xeon).", "PBEsol+U single point (10 atoms, 25 k-points, spin-polarised): 13 s on 4 vCPUs (Intel Xeon).", "PBEsol+U search for the lowest filling of the orbitals (10 atoms, 25 k-points, spin-polarised, light settings): 48 s on 4 vCPUs (AMD EPYC).", "PBEsol+U single point, 5 runs (10 atoms, 25 k-points, spin-polarised): 6 to 15 s each on 4 vCPUs, summing to 39 s.", "HSE06 single point with band energies, 2 runs (10 atoms, 144 k-points, spin-polarised): 2.1 min (bands at 11 k-points) and 2.1 min (bands at 7 k-points) on 32 vCPUs (Intel Xeon).", "Together these used 4.8 vCPU-hours."]}}